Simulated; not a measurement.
{"formula": "Cu3InTiS4", "space_group": "P2_1/m", "property": "effective masses", "method": {"name": "r²SCAN without spin–orbit coupling or phonons, as the bare bands' conductivity masses, averaged over each edge's carriers at 300 K", "program": "The DFT code and BoltzTraP2 26.3.1", "known_error": "In our tests against HSE06 with spin–orbit coupling, r²SCAN's mean masses were 8% off for the electrons of 12 semiconductors and 13% off for the holes of nine, which were mostly too light."}, "notes": ["A carrier's mass is the harmonic mean over directions.", "The distance to the next band is the least at one k-point, among the states within 0.1 eV of the edge.", "Coordinates of k are in the reciprocal axes of the conventional cell.", "The remaining notes are on the crystal's structure and ground state.", "r²SCAN puts Cu's and Ag's filled d levels too high, so such a compound's gap is typically 0.6 to 1.1 eV too narrow, and can close."], "caution": "Some of these results are doubtful; see the notes after them.", "structure": {"cell": {"a": 5.561, "b": 7.382, "c": 9.665, "beta": 108.25}, "sites": [["Cu", "2e", 0.1374, 0.25, 0.2861], ["Cu", "4f", 0.2684, 0.0075, 0.4972], ["In", "2e", 0.0466, 0.25, 0.8752], ["Ti", "2e", 0.6332, 0.25, 0.2775], ["S", "2e", 0.7822, 0.25, 0.089], ["S", "2e", 0.9744, 0.25, 0.4926], ["S", "4f", 0.3954, 0.5018, 0.2882]], "relaxed_in": "r²SCAN", "starting_structure": "a calculated one from the Open Quantum Materials Database"}, "values": {"electron_mass_mₑ": 1.6, "electron_masses_by_direction_mₑ": {"at 9° from a": 1.2, "along b": 1.2, "at 9° from the normal to the ab plane": 4.7}, "electron_density_of_states_mass_mₑ": 3.0, "effective_density_of_conduction_states_at_300_K_per_cm3": 1.3e+20, "conduction_bottom_at": "near k = (0.01, 0.29, −0.43)", "distance_to_the_next_conduction_band_eV": 0.01, "hole_mass_mₑ": 1.3, "hole_masses_by_direction_mₑ": {"along b": 0.67, "along a": 1.3, "normal to the ab plane": 15}, "hole_density_of_states_mass_mₑ": 2.5, "effective_density_of_valence_states_at_300_K_per_cm3": 9.8e+19, "valence_top_at": "near k = (0.4, 0, −0.53)", "distance_to_the_next_valence_band_eV": 0.03}, "ground_state": {"method": "r²SCAN", "program": "dft", "energy_above_hull_meV_per_atom": 122, "magnetic_order": "none"}, "notes_on_the_results": {"notes": ["HSE06 puts the conduction bottom at Γ, so the electrons' masses may differ from these.", "The remaining notes are on the crystal's structure and ground state.", "The crystal's relaxation moved far from the starting structure."]}, "run_times": {"this_property": ["r²SCAN single point with band energies, 6 runs (18 atoms, 24 k-points): from 11 s (bands at 52 k-points) to 55 s (bands at 320 k-points) on 16 vCPUs, summing to 2.5 min.", "r²SCAN single point with band energies (18 atoms, 24 k-points, bands at 2 k-points): 7 s on 4 vCPUs (AMD EPYC).", "BoltzTraP2, band interpolation and Boltzmann transport (18 atoms, 9 bands, 732 irreducible k-points): 21 s on 4 vCPUs (Intel Xeon).", "Together these used 42 vCPU-minutes."]}}